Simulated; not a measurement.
{"formula": "LuPdAl", "space_group": "P-62m", "property": "optical response and colour of a metal", "method": {"name": "r²SCAN", "program": "dft", "known_error": "In our tests on 21 metals, its reflectance near 633 nm missed the measured one by 4 percentage points in the median, but by 19 to 28 in copper, TiN and AuAl₂, and in an earlier test by 38 in VN."}, "notes": ["The spectrum is that of independent particles, without local fields or spin–orbit coupling. The free electrons' damping isn't calculated, but taken as 0.1 eV. The transitions between bands are smeared by 0.1 eV, and their lifetimes, which would smooth peaks and dips, are left out.", "A reflectance is a flat surface's at normal incidence, and the colour is that of its mirror reflection in daylight. They and ε are means over polarisations. The film is free-standing and has that mean ε, and the sunlight is AM1.5G. The sphere is far smaller than the wavelength, and a value for a range is a mean over photon energy.", "The lowest plasmon is taken as the first energy at which ε₁ rises through zero with an ε₂ under 2, or under 5 if that zero is sharp. The strongest peak of energy loss can lie far higher. Over 8 eV ε₁ often grazes zero, so the plasmon can be many eV wide, and another zero could have counted. Its energy hasn't been tested against measurement."], "caution": "The crystal's structure or ground state is in some doubt; see the notes after the results.", "values": {"unscreened_plasma_energy_of_free_electrons_eV": 4.75, "least_unscreened_plasma_energy_over_polarisations_eV": 3.99, "polarisation_of_plasmon_and_onset": "along c", "lowest_plasmon_eV": 15.15, "interband_onset_eV": null, "reflectance_percent": {"450 nm": 46, "550 nm": 47, "633 nm": 51, "650 nm": 51}, "permittivity_at_633_nm": {"ε1": -2.3, "ε2": 13}, "interband_ε2": {"0.5 eV": 55, "0.75 eV": 46, "1 eV": 31, "1.25 eV": 24, "1.5 eV": 15, "2 eV": 13, "3 eV": 12, "5 eV": 6.6}, "plasmonic_quality_−ε1/ε2_at_633_nm": 0.18, "colour_CIELAB": {"L*": 75, "a*": 2, "b*": 2, "C*": 2}, "sunlight_absorbed_by_an_opaque_piece_percent": 38, "daylight_through_a_10_nm_film_percent": 34, "width_of_hyperbolic_range_eV": 0.0, "absorption_of_a_small_sphere_in_water_um2_per_um3": {"400 to 700 nm": 20, "700 to 1350 nm": 6.4}, "mean_interband_ε2_from_800_to_2500_nm": 33}, "structure": {"cell": {"a": 7.106, "c": 3.89}, "sites": [["Lu", "3f", 0.4146, 0, 0], ["Pd", "1a", 0, 0, 0], ["Pd", "2d", "1/3", "2/3", 0.5], ["Al", "3g", 0.7575, 0, 0.5]], "relaxed_in": "r²SCAN", "starting_structure": "a calculated one from the Materials Project"}, "ground_state": {"method": "r²SCAN", "program": "dft", "energy_above_hull_meV_per_atom": 16, "magnetic_order": "none"}, "notes_on_the_results": {"notes": ["The free electrons' plasma energy is 4.75 eV (4.0 across c and 6.0 along c). The plasmon is given for light polarised along c, where the crystal conducts best. That polarisation's ε₁ first rises through zero at 1.78 eV, but with an ε₂ of 9.7 that is too damped to count as a plasmon. The lowest zero that is sharp, or has little loss, is the plasmon at 15.15 eV.", "For light polarised along c, the ε₂ of the transitions between bands is already over 1 at 0.3 eV, the lowest energy that is looked at, so no onset is given. A clear window, in which it stays under 1 just above the plasmon, is looked for only where the plasmon lies under 5 eV.", "Between 0.5 and 5 eV, a small sphere of it in water absorbs with its most prominent peak at 4.52 eV, where its cross-section for each volume is 77 μm² per μm³ and ε is −1.5 + 5.4i for the polarisation that absorbs most. The sphere's plasmon needs ε₁ near −3.5 and a small ε₂.", "From 2.82 eV to 3.23 eV, ε₁ is negative for one polarisation and positive for another, and that is the widest of several such stretches. But to count as hyperbolic it has to be larger in size than ε₂ in both, and no such range is 0.05 eV wide. Within that stretch it comes nearest at 3.04 eV, where ε is −2.1 + 13i across c and 0.63 + 11i along c.", "The remaining notes are on the crystal's structure and ground state.", "The crystal lies 16 meV per atom above another structure of this formula, one built by analogy with a form of TmPdAl, in space group Pnma."]}, "run_times": {"this_property": ["r²SCAN single point with independent-particle optics (9 atoms, 396 k-points, 80 empty bands): 76 min on 4 vCPUs (AMD EPYC)."]}}